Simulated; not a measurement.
{"formula": "Sr2Zn3As2O2", "space_group": "I4/mmm", "property": "elastic stiffness", "method": {"name": "r²SCAN, from the stresses under strains of about 1% with the atoms relaxed, at 0 K", "program": "dft", "known_error": "In our tests of r²SCAN on semiconductors and insulators without moments, the bulk modulus was typically 6% from the measured one (167 crystals), and the shear modulus 4%, mostly too high (57)."}, "notes": ["The constants are the independent ones, in Voigt's notation, with x along a and y in the plane of a and b.", "The first three moduli are a polycrystal's, as Hill's means of Reuss's and Voigt's bounds, and they give the sound speeds and the Debye temperature. The hydrostatic bulk modulus is a single crystal's, in the limit of zero pressure. The minimum conductivity is Cahill's estimate of what vibrations alone would carry in the same solid fully disordered, at high temperature, and isn't the crystal's.", "An elastically stable crystal can still have unstable vibrations.", "The remaining notes are on the crystal's structure and ground state.", "The gap of an oxide of Zn, Cd, In or tetravalent Sn in r²SCAN is often half the real one."], "structure": {"cell": {"a": 4.081, "c": 18.977}, "sites": [["Sr", "4e", 0, 0, 0.4153], ["Zn", "2a", 0, 0, 0], ["Zn", "4d", 0, 0.5, 0.25], ["As", "4e", 0, 0, 0.1693], ["O", "4c", 0, 0.5, 0]], "relaxed_in": "r²SCAN", "starting_structure": "a calculated one from the Materials Project"}, "values": {"bulk_modulus_GPa": 75.0, "shear_modulus_GPa": 46.6, "young_modulus_GPa": 116, "poisson_ratio": 0.24, "elastically_stable": true, "elastic_constants_GPa": {"C11": 169, "C12": 64.9, "C13": 36.8, "C33": 95.9, "C44": 40.8, "C66": 57.6}, "density_g_per_cm3": 5.81, "hydrostatic_bulk_modulus_GPa": 70.8, "bulk_modulus_bounds_GPa": [70.8, 79.1], "shear_modulus_bounds_GPa": [45.7, 47.6], "universal_anisotropy_index": 0.33, "bulk_over_shear_modulus": 1.61, "young_moduli_along_x_y_z_GPa": [139, 139, 84.3], "linear_compressibilities_along_x_y_z_per_TPa": [2.99, 2.99, 8.13], "longitudinal_sound_speed_km_per_s": 4.86, "transverse_sound_speed_km_per_s": 2.83, "mean_sound_speed_km_per_s": 3.14, "debye_temperature_K": 360, "minimum_lattice_thermal_conductivity_W_per_m_K": 0.87}, "ground_state": {"method": "r²SCAN", "program": "dft", "energy_above_hull_meV_per_atom": 0, "magnetic_order": "none"}, "run_times": {"this_property": ["r²SCAN relaxation in a fixed cell for the elastic constants, 4 runs (9 atoms, 147 k-points): from 12 s (3 steps) to 15 s (4 steps) on 4 vCPUs, summing to 55 s."]}}